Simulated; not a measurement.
{"formula": "Mg2Ge", "space_group": "Fm-3m", "property": "point defect", "of": {"defect": "Mg vacancy"}, "method": {"name": "HSE06 supercell at one k-point, with the atoms held where r²SCAN left them after a search in PBEsol, and corrected for its size", "program": "VASP 6.6.1, with our DFT code for the band gap and the permittivities, and pydefect 0.10.1 for the correction", "known_error": "This sort of defect wasn't checked systematically, but donors' levels deeper than 0.1 eV were 0.3 eV from measured ones on average, and anion vacancies' 0.5 eV."}, "notes": ["Charges from +2 to −2 were calculated, in a supercell of 48 atoms whose images lie 11.0 Å apart. There, at one mean-value k-point, away from Γ, VASP relaxed twelve defect structures with PBEsol, and then, with r²SCAN, the best at each charge that the defect held. A relaxation stops, often at its first step in the second functional, once it is predicted to gain under 4 meV more in the first or 8 meV in the second, and that gain is counted. One that runs out of steps may have up to 50 meV left. The size correction (after Kumagai and Oba) uses a static permittivity of 19.6.", "At a charge of 0 or above, the vacancy's holes can bond the anions around it in many ways. So further starting structures brought those anions together, or moved one towards the empty site. The most promising new structures, if any, were also relaxed in r²SCAN, and count where it finds them clearly lower. A still lower one isn't ruled out."], "caution": "Some of these results are doubtful; see the notes after them.", "values": {"host_band_gap_eV": 0.51, "further_charges_may_be_stable": true}, "structure": {"cell": {"a": 6.367}, "sites": [["Mg", "8c", 0.25, 0.25, 0.25], ["Ge", "4a", 0, 0, 0]], "relaxed_in": "r²SCAN", "starting_structure": "a measured one from the Crystallography Open Database"}, "ground_state": {"method": "r²SCAN", "program": "our DFT code", "energy_above_hull_meV_per_atom": 0, "magnetic_order": "none"}, "notes_on_the_results": {"notes": ["VASP then ran HSE06 on three of the defect's structures and on the perfect cell, with the atoms held. Those are the states that were stable in r²SCAN or might become so, and the hybrid hasn't tested any other charge. The valence-band top is the perfect cell's highest level, moved by r²SCAN's step from its k-point to the true top, and the gap of 0.5 eV is HSE06's by our DFT code.", "A carrier is widely spread in the hybrid. In so small a cell its exchange with itself and the size correction then make its level too deep, so that isn't settled. In our tests such acceptors came out 0.15 to 0.35 eV deeper than measured.", "As the Fermi level rises through the gap, the defect's charge goes from 0 to −1, then −2. (0/−1) isn't settled: at a charge of 0, a further hole may well be held like the one before it, but this method can't show by how much. (−1/−2) isn't settled, and came out 0.11 eV above the valence-band top and 0.40 eV below the conduction-band bottom. It isn't known whether the defect can turn positive.", "Counting from the valence-band top, the study from r²SCAN's energies, in the same gap, has (0/−1) shallow, about 0.022 eV from the valence-band top by a hydrogen-like model; (−1/−2) shallow, about 0.086 eV from the valence-band top by a hydrogen-like model.", "At a charge of −2, its 4 nearest Ge (at first 2.76 Å away) move about 0.1 Å outwards, and its 6 nearest Mg (at first 3.18 Å away) move about 0.2 Å inwards. At a charge of −1, with one unpaired electron and 49% of the atoms' spin on four Ge, its 4 nearest Ge (at first 2.76 Å away) move about 0.1 Å outwards, and its 6 nearest Mg (at first 3.18 Å away) move about 0.2 Å inwards.", "At a charge of −1 a carrier has a wide orbital, which in so small a cell gains up to 0.13 eV too much by exchange with itself, so it may be bound that much less.", "These further numbers aren't settled. By HSE06's own states, at 0, −1 and −2, (0/−1) lies 0.16 eV inside the valence band. The energy of so spread a hole depends on the cell. At its one k-point, the perfect crystal's highest filled level lies 0.47 eV below the valence-band top, and the hole gains up to 0.13 eV by exchange with itself.", "The remaining notes are on the crystal's structure and ground state.", "In r²SCAN, a gap as narrow as this crystal's is often half the real one, or less."]}, "run_times": {"this_property": ["Our DFT code, r²SCAN single point (3 atoms, 5×5×5 k-mesh): 3 s on 4 vCPUs (Intel Xeon).", "Our DFT code, HSE06 single point with band energies (3 atoms, 6×6×6 k-mesh, bands at 1 k-point): 9 s on 16 vCPUs (Intel Xeon).", "Our DFT code, r²SCAN single point with band energies (3 atoms, 7×7×7 k-mesh, bands at 4 k-points): 4 s on 4 vCPUs (Intel Xeon).", "Our DFT code, r²SCAN DFPT Γ-point phonons, permittivity and Born charges with their ground state (3 atoms, 6×6×6 k-mesh, 9×9×9 k-mesh for the density and further k-points of its own for the field's response): 27 s on 4 vCPUs (Intel Xeon).", "pydefect, finite-size charge corrections, 13 runs: 2 to 3 s each on 4 vCPUs (AMD EPYC), summing to 31 s.", "Its runs, timed or not, include those on the perfect crystal, and the semilocal search for the defect's structures."]}}